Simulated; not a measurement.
{"step": "Si–H + H on an anion → bare Si + H₂, in a cell of charge +1", "site": "a dangling bond on Si, backed by three Si", "place": "0.4 Å into the Si from interface 1, the upper (001) face of Si under SiO₂", "stack": "HfO₂/SiO₂ on Si(001)", "series": ["H that takes the H off one passivated site (at H104, a dangling bond on Si, backed by three Si) in a stack of HfO₂/SiO₂ on Si(001), by that H", "the step X–H + H on an anion → bare X + H₂, in a cell of charge +1 (X is the site's own atom), at the dangling bonds in a stack of HfO₂/SiO₂ on Si(001)", "X–H + H on an anion → bare X + H₂, in a cell of charge +1 (X is the site's own atom), at the dangling bond that H104 leaves in a stack of HfO₂/SiO₂ on Si(001), and in stacks of the same bonding, by the channel's share of Ge"], "model": "The clean cell has 289 atoms and is 10.9 × 10.9 Å in the plane. It repeats 16 Å of Si, 6 Å of amorphous SiO₂, 10 Å of amorphous HfO₂ and 6 Å of amorphous SiO₂, with no vacuum. The cell is a periodic stack of 16 Å of Si(001), at its own r²SCAN lattice in the plane, and 10 Å of amorphous HfO₂, of about 9.5 g/cm³, with 6 Å of amorphous SiO₂ between them on each side. The channel's two faces have 24 Si–O and 4 Si–H bonds, and 2 Si–Si between their own atoms. The film has just enough oxygen to close every shell. The learned potentials NEP89 and PET-MAD melted the film and cooled it over about 160 ps, with restraints that kept the faces' chosen bonds, the layers and a small dipole, and kept it from crystallising. It was chosen from several such quenches for a clean gap and a weak field in the channel, in r²SCAN. r²SCAN made and undid 24 defects in it, to let it settle, and relaxed its atoms and its period. A real interface has many local structures, and this is only one model.", "method": "Plane-wave PAW DFT in our DFT code, with waves that fade out about a cutoff of 510 eV and end at 561, the one k-point (¼, ¼, ¼) and 0.01 eV of Gaussian smearing. A model of springs sketched routes for this step, with its possible partners and the sides from which they meet. A learned potential followed those, and proposed 4 routes. The meta-GGA r²SCAN took a single point at each one's top, and relaxed the ends of each, with all atoms free in a fixed lattice. It ran a climbing-image nudged elastic band of five inner images on 3 of them, and the one with about the lowest top is given, with a preference for the named bonds and for low ends. The screened hybrid HSE06 then relaxed that route's ends and band again. The values in the double range-separated hybrid HISS are single points on HSE06's structures. A charge's periodic images are removed by this study's own solution of Komsa and Pasquarello's model for layered dielectrics. A band edge is the bulk's in the same functional, lined up by the potential in its layer. Every functional's start, top and end were solved with a search for lower electronic states. This is one step at one site of one model, and another mechanism can be lower. The energies have no vibrations, tunnelling or temperature.", "known_errors": "Against 10 measured activation energies of H₂'s reaction with dangling bonds and of the H's loss, with zero-point terms, HSE06 was 0.35 eV off on average (16% of their size). That missed our marks, but beat predicting no change between like cases. The others' mean misses were: HISS 0.36 eV (17%), r²SCAN 0.39 eV (18%). At the Si and Ge of a channel, its barriers counted from H₂ in the gas were on average 0.33 eV too low (21%), and its energies to free an H atom 0.48 eV too high (18%). Some of the measured barriers count from H₂ dissolved in the oxide, which could move that first error by 0.1 eV (6%) either way. Those are all in Si, SiGe, SiC or SiO₂, and no other material's, passivant's or step's energy was checked. This stack's HSE06 barrier for holes from Si into amorphous SiO₂, as a mean over its interfaces, is 0.61 eV (14%) under the median of 4 laboratories' measurements. This stack's HSE06 barrier for holes from amorphous HfO₂ into amorphous SiO₂, as a mean over its interfaces, is 0.54 eV (53%) under the median of 2 laboratories' measurements. This stack's HSE06 barrier for electrons from the valence edge of Si into amorphous SiO₂, as a mean over its interfaces, is 0.63 eV (15%) under the median of 2 laboratories' measurements. In 162 cases drawn at random, a wider search from another seed found a top over 0.1 eV lower in r²SCAN for 11, by up to 1.05 eV (65% of its barrier). In 124 cases, VASP's r²SCAN barrier on the same structures differed by 0.01 eV on average (0.9%). A site alone was relaxed once from the clean stack's structure, with no search for lower forms. ", "notes": ["In r²SCAN another route's start, with the reactants placed otherwise, lies 0.27 eV under this one's, so the barrier from there is that much higher.", "In r²SCAN another route's end, with the products placed otherwise, lies 0.19 eV under this one's, so the barrier from there is that much higher."], "conventions": "The reaction energy is the end's less the start's. Each is this route's own local minimum, with the reactants or the products side by side, and their lowest form can lie well under it. Atoms keep their numbers in the clean stack, but for added ones and the site's own H, which follow those, and z runs across the layers. Each near atom is given in one periodic image, so a bond may cross the cell's edge. An IAO charge is an atom's charge in our DFT code's intrinsic atomic orbitals. This thin cell's gap is wider than the bulk's, so it can hold a carrier on atoms that it would leave in a thick layer.", "bonds_in_HSE06": {"broken": ["Si93–H290", "O105–H291"], "formed": ["H290–H291"]}, "barrier_eV": {"HSE06": 1.17, "HISS": 1.32, "r²SCAN": 1.01}, "reverse_barrier_eV": {"HSE06": 0.79, "HISS": 0.88, "r²SCAN": 0.84}, "reaction_energy_eV": {"HSE06": 0.37, "HISS": 0.44, "r²SCAN": 0.17}, "eV over the neutral dangling bond alone, H₂ in the gas and a hole at the valence edge of Si": {"start": {"HSE06": -0.41, "HISS": -0.6, "r²SCAN": -0.03}, "top": {"HSE06": 0.76, "HISS": 0.72, "r²SCAN": 0.99}, "end": {"HSE06": -0.03, "HISS": -0.16, "r²SCAN": 0.14}}, "agreement_of_the_functionals": {"spread_of_the_barrier": "0.31 eV, or 26% of HSE06's barrier", "all_give_the_reaction_energy_one_sign": true}, "paths": {"HSE06": {"distance_along_it_angstrom": [0.0, 0.9, 1.69, 2.47, 3.15, 3.91, 4.48], "uncorrected_energy_eV": [0.0, 0.14, 1.19, 0.7, 0.53, 0.45, 0.44], "lengths_angstrom": {"Si93–H290": [1.5, 1.51, 1.76, 2.2, 2.35, 2.29, 2.31], "O105–H291": [0.97, 0.98, 1.39, 2.06, 2.5, 2.98, 3.38], "H290–H291": [2.73, 2.02, 0.96, 0.76, 0.76, 0.76, 0.76]}}, "r²SCAN": {"distance_along_it_angstrom": [0.0, 0.79, 1.64, 2.51, 3.52, 4.54, 5.02], "uncorrected_energy_eV": [0.0, 0.1, 1.03, 0.54, 0.36, 0.3, 0.29], "lengths_angstrom": {"Si93–H290": [1.5, 1.51, 1.76, 2.26, 2.63, 2.74, 2.88], "O105–H291": [0.97, 0.98, 1.38, 2.07, 2.62, 3.27, 3.63], "H290–H291": [2.72, 2.08, 0.97, 0.76, 0.75, 0.75, 0.75]}}}, "hydrogen's_vibrations_in_r²SCAN": {"moving_atoms_with_all_others_held": ["H290", "H291"], "harmonic_modes_per_cm": {"start": [265, 586, 606, 1077, 2087, 3569], "top": ["810i", 527, 894, 1078, 1296, 1521], "end": [112, 184, 197, 222, 297, 4335]}, "zero_point_energy_to_add_eV": {"barrier": {"H": -0.178, "D": -0.126}, "reverse_barrier": {"H": -0.002, "D": -0.001}, "reaction_energy": {"H": -0.176, "D": -0.125}}}, "rates": {"about": "Estimates as (kT/h) exp(−barrier/kT), with any zero-point term above, and with no entropy or tunnelling. They are for atoms that already lie as at that end, so the supply of a reactant isn't in them. A barrier under 0.15 eV has none, nor has a path with no top between its ends, or an end that is held or that lies over a dip. The isotope ratio is from the harmonic partition functions of the modes above. An error of 0.1 eV is a factor of 18 at 125 °C, and of 6 at 400 °C.", "forward at 125 °C": {"log10_per_second": {"HSE06": 0.4, "HISS": -1.5, "r²SCAN": 2.4}, "spread_in_decades": 3.9, "rate_over_that_with_D_for_every_moving_H": 5.7}, "forward at 400 °C": {"log10_per_second": {"HSE06": 5.7, "HISS": 4.6, "r²SCAN": 6.9}, "spread_in_decades": 2.3, "rate_over_that_with_D_for_every_moving_H": 3.0}, "reverse at 125 °C": {"log10_per_second": {"HSE06": 2.9, "HISS": 1.8, "r²SCAN": 2.3}, "spread_in_decades": 1.1, "rate_over_that_with_D_for_every_moving_H": 2.7}, "reverse at 400 °C": {"log10_per_second": {"HSE06": 7.2, "HISS": 6.6, "r²SCAN": 6.9}, "spread_in_decades": 0.6, "rate_over_that_with_D_for_every_moving_H": 2.3}}, "electrons_in_HSE06": {"gap of Si, eV": 1.13, "start": {"iao_charges": {"H290": -0.07, "H291": 0.45, "Si93": 0.04, "O105": -0.74}}, "top": {"iao_charges": {"H290": -0.13, "H291": 0.27, "Si93": 0.18, "O105": -0.81}, "localised orbitals over the valence edge of Si": [{"eV": 0.71, "spin": "both", "filling": 0.0, "largest_shares": {"Si93": 0.26, "Si92": 0.09, "H291": 0.09, "H290": 0.08}}]}, "end": {"iao_charges": {"H290": 0.04, "H291": 0.06, "Si93": 0.21, "O105": -0.91}, "localised orbitals over the valence edge of Si": [{"eV": 0.5, "spin": "both", "filling": 0.0, "largest_shares": {"Si93": 0.3, "Si79": 0.06, "Si71": 0.06}}]}}, "ends_in_HSE06": {"start": [{"atom": "H290", "bonds_angstrom": {"Si93": 1.498}}, {"atom": "H291", "bonds_angstrom": {"O105": 0.967}}, {"atom": "Si93", "bonds_angstrom": {"H290": 1.498, "Si82": 2.367, "Si87": 2.38, "Si92": 2.438}, "bond_angles_degrees": [104.3, 109.3, 109.9, 110.3, 110.7, 112.0]}, {"atom": "O105", "bonds_angstrom": {"H291": 0.967, "Si251": 1.742, "Si94": 1.819}, "bond_angles_degrees": [113.6, 114.0, 129.3]}], "end": [{"atom": "H290", "bonds_angstrom": {"H291": 0.76}}, {"atom": "H291", "bonds_angstrom": {"H290": 0.76}}, {"atom": "Si93", "bonds_angstrom": {"Si87": 2.327, "Si82": 2.34, "Si92": 2.442}, "bond_angles_degrees": [111.0, 117.1, 119.6]}, {"atom": "O105", "bonds_angstrom": {"Si251": 1.626, "Si94": 1.63}, "bond_angles_degrees": [131.1]}]}, "near_atoms_in_HSE06_angstrom": {"start": {"H291": [0.89, 0.12, 0.1], "H290": [-1.48, -1.23, 0.34], "O105": [1.32, 0.96, 0.27], "Si251": [0.98, 1.62, 1.85], "Si93": [-1.78, -1.67, -1.06], "Si94": [1.87, 1.82, -1.23], "O289": [0.57, 0.35, 2.71], "O220": [-0.37, 2.41, 1.57], "Si87": [0.13, -2.6, -2.13], "Si82": [-2.61, 0.13, -2.35], "Si85": [0.09, 2.95, -2.28], "Si86": [2.92, 0.1, -2.38], "O237": [2.38, 2.33, 2.16], "O97": [2.94, 2.88, -0.62], "O201": [-0.21, -1.97, 3.71], "Si90": [-4.25, 1.34, -1.21], "O120": [-4.21, 0.73, 2.3], "Si92": [-3.6, -3.3, -1.05], "Si79": [-1.2, -3.89, -3.65], "O103": [-4.38, -3.4, 0.42], "Si74": [-3.91, -1.1, -3.88], "O214": [-4.9, -1.79, 2.42], "Si84": [-2.63, -5.15, -2.23], "Si83": [-5.21, -2.47, -2.53]}, "top, those over 0.1 Å from the start": {"H291": [0.0, 0.0, 0.0], "H290": [-0.74, -0.61, -0.01], "O105": [1.05, 0.9, 0.19], "Si251": [0.89, 1.52, 1.75], "Si93": [-1.61, -1.55, -1.22], "Si94": [1.77, 1.73, -1.14], "O220": [-0.48, 2.34, 1.62], "Si87": [0.23, -2.61, -2.2], "O237": [2.29, 2.26, 2.07]}, "end, those over 0.1 Å from the start": {"H291": [-1.21, -1.23, 0.73], "H290": [-1.94, -1.0, 0.73], "Si251": [0.98, 1.53, 1.75], "Si93": [-1.84, -1.81, -1.43], "Si94": [1.85, 1.77, -1.08], "Si87": [0.24, -2.6, -2.13], "Si92": [-3.67, -3.39, -1.08]}}, "other_routes_in_r²SCAN": ["Its top lies 0.06 eV over the given one's.", "Its top lies 0.09 eV over the given one's."], "run_times": ["r²SCAN relaxation in our DFT code (289 atoms): 156 s on 16 vCPUs (AMD EPYC).", "r²SCAN single point with a search for lower states in our DFT code, 4 runs (289 to 290 atoms): 184 to 1,176 s each on 32 vCPUs (AMD EPYC, AMD EPYC 9755, Intel Xeon).", "sketches of the reaction's routes from a model of springs: 4 s on 2 vCPUs (AMD EPYC).", "searches for saddles and their ends with a learned potential, and not DFT (290 atoms): 21 s on one shared H100.", "r²SCAN single point in our DFT code, 4 runs (290 atoms): 141 to 194 s each on 16 vCPUs (AMD EPYC 9755, Intel Xeon, Intel Xeon 6975P-C, Intel Xeon Platinum 8488C).", "r²SCAN relaxation of a reaction's end in our DFT code, 9 runs (288 to 290 atoms): 163 to 843 s each on 16 vCPUs (AMD EPYC, AMD EPYC 9755, AMD EPYC 9R45, Intel Xeon).", "r²SCAN elastic band in our DFT code, 3 runs (290 atoms): 1,033 to 1,853 s each on 32 vCPUs (AMD EPYC 9755, Intel Xeon).", "r²SCAN single point with a search for lower states in our DFT code (288 atoms): 23 s on one H100.", "HSE06 relaxation in our DFT code (289 atoms): 481 s on 32 vCPUs (AMD EPYC).", "HSE06 single point with a search for lower states in our DFT code, 5 runs (288 to 290 atoms): 61 to 87 s each on one H100.", "HSE06 relaxation of a reaction's end in our DFT code, 3 runs (288 to 290 atoms): 23 to 50 s each on one H100.", "HSE06 elastic band in our DFT code (290 atoms): 187 s on one H100.", "HISS single point with a search for lower states in our DFT code, 4 runs (288 to 290 atoms): 80 to 113 s each on one H100.", "HISS single point with a search for lower states in our DFT code (289 atoms): 100 s on one H200.", "r²SCAN displacements of hydrogen in our DFT code, 3 runs (290 atoms): 510 to 1,292 s each on 16 vCPUs (AMD EPYC, Intel Xeon)."]}